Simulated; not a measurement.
{"material": "amorphous Hf₀.₈Ti₀.₂O₂ on monolayer MoS₂", "family": "amorphous insulators on monolayer channels", "design": {"channel": "MoS2", "host": "Hf", "guest": "Ti", "share": 0.2, "nitrogen": 0}, "what": "one periodic stack of amorphous Hf₀.₈Ti₀.₂O₂ and monolayer MoS₂, with two interfaces", "formula": "Hf28Mo12Ti7H8O74S24", "method": "A stack is periodic, with one perfect trigonal prismatic sheet of 12 formula units between the two faces of a film of the insulator. The film was melted and quenched alone by the learned potential PET-MAD, with every mass set to 25 u, and four hydrogens on each face, which extra anions balance (two H₂O in an oxide). Restraints kept it within 21 Å, the anions apart, and each hydrogen on an anion near its face. That potential, with D3's dispersion, laid the sheet on the film and set the stack's height. Then r²SCAN+rVV10 relaxed its atoms for up to about eight steps at Γ, and r²SCAN at one other k-point lined up the sheet and the film's middle by the potentials at their atoms. The insulator's edges are medians over 6 cells of the glass alone, which PET-MAD quenched and r²SCAN relaxed. They are from PBE0 with 1/ε∞ of exact exchange, in one snapshot of PET-MAD's zero-point and 300 K vibrations. The sheet is cut from the 2H crystal, as r²SCAN+rVV10 relaxes that. Its edges are the free sheet's in HSE06, each moved as spin–orbit coupling moves r²SCAN's. The code is our DFT code, but for the crystal, the spin–orbit shifts and the glass's ε∞, which are VASP's.", "check_against_measurements": {"summary": "This method failed its check, against 20 barriers for holes by photoemission on MoS₂ and WS₂ of one or more layers. A change of insulator was 1.31 eV off (root mean square), where 0.5 was allowed and predicting no change gives 1.28. The values were 1.0 eV off, and the worst, one each of TiO₂ and ZnO, 2.5 eV. Three changes of channel on silica were 0.95 eV off, against 0.57. Six conduction edges by internal photoemission were from 0.4 eV too low to 1.4 eV too high. These figures are from before hydrogen was tethered to the anions in the melt. The channel's gap, which the barrier for electrons subtracts, is unchecked, as are the density, the permittivity and the bonds.", "properties": {}}, "caveats": ["The barriers rest on the dipoles of the film's faces, which the potential and the assumed amount of hydrogen set, and the standard errors leave that out. The potential feels no long-range field, and nothing keeps a film unpolarised. So a stack's barriers are for the film's middle, between faces whose own can differ by 2 eV. An insulator that is grown on a sheet may meet it quite differently, and its screening of the sheet's gap isn't included.", "A stack has a gap if r²SCAN gives it over 0.3 eV at its one k-point. The others are averaged in, and the mean is unsound if they are the majority.", "By our own rule, a cell is partly crystallised if its cations' strongest Bragg peak is over half a perfect crystal's. Glassy ones have 0.15 to 0.4 of it, and some lie between.", "The hybrid's gaps of these glasses can miss those of real films by about 2 eV either way. Silica's is 9.9 eV against a measured 8.9 (Afanas'ev and Stesmans, 2000).", "The quick quench leaves defects in some films, such as molecules of water, or silicon with under four anions."], "against_photoemission": "This very pair wasn't compared. In the check's HfO₂ on multilayer MoS₂, the barrier for holes is 0.19 eV above the median of 2 series of measurements (whose values span 0.2 eV). This design may miss by another amount.", "this_stack": {"electron_barrier_ev": 1.911, "hole_barrier_ev": 1.595, "r2scan_gap_at_one_k_point_ev": 2.148}, "mean_of_all_stacks": {"electron_barrier_ev": 1.716, "hole_barrier_ev": 1.788, "percent_with_a_gap": 100.0}, "partly_crystallised": false, "strongest_bragg_peak_of_the_cations": 0.285, "closest_pair_across_without_hydrogen": {"atoms": "S–O", "angstrom": 3.14}, "hydrogens_on_no_anion": 0, "quench_ps": 13.8, "structure_from_learned_potential": {"lattice_angstrom": [[11.0, 0.0, 0.0], [-5.5, 9.526, 0.0], [0.0, 0.0, 25.671]], "sites_fractional": [["Mo", 0.1777, 0.674, 0.0542], ["S", 0.8456, 0.3423, 0.9932], ["S", 0.8441, 0.3402, 0.1143], ["Mo", 0.3438, 0.0074, 0.0538], ["S", 0.0115, 0.6747, 0.9938], ["S", 0.0115, 0.6743, 0.115], ["Mo", 0.1781, 0.1743, 0.0539], ["S", 0.8455, 0.8405, 0.9946], ["S", 0.8446, 0.8421, 0.1143], ["Mo", 0.3438, 0.5072, 0.054], ["S", 0.0124, 0.1755, 0.9932], ["S", 0.0114, 0.1749, 0.1143], ["Mo", 0.5106, 0.841, 0.0533], ["S", 0.1781, 0.508, 0.9935], ["S", 0.1777, 0.5075, 0.1145], ["Mo", 0.5104, 0.3407, 0.0539], ["S", 0.1775, 0.0073, 0.9935], ["S", 0.1786, 0.0087, 0.1147], ["Mo", 0.6771, 0.6735, 0.0543], ["S", 0.3443, 0.341, 0.9934], ["S", 0.3442, 0.341, 0.1145], ["Mo", 0.8455, 0.0089, 0.0533], ["S", 0.5108, 0.6735, 0.9933], ["S", 0.5104, 0.675, 0.1144], ["Mo", 0.6777, 0.1748, 0.0531], ["S", 0.3433, 0.8407, 0.9932], ["S", 0.3448, 0.8417, 0.1143], ["Mo", 0.8446, 0.5079, 0.0542], ["S", 0.5099, 0.1744, 0.9931], ["S", 0.5111, 0.1742, 0.1141], ["Mo", 0.0126, 0.8412, 0.0545], ["S", 0.6775, 0.5075, 0.9937], ["S", 0.677, 0.507, 0.1147], ["Mo", 0.0118, 0.3415, 0.0539], ["S", 0.6778, 0.0077, 0.9925], ["S", 0.679, 0.0092, 0.1128], ["O", 0.6697, 0.3533, 0.4449], ["O", 0.6774, 0.9016, 0.4352], ["Hf", 0.7549, 0.1027, 0.4045], ["O", 0.4518, 0.8099, 0.3212], ["Hf", 0.9571, 0.1513, 0.5025], ["O", 0.4127, 0.6546, 0.432], ["O", 0.4494, 0.73, 0.8483], ["Hf", 0.0546, 0.3241, 0.7585], ["Hf", 0.3322, 0.0289, 0.7655], ["Hf", 0.6746, 0.5184, 0.4136], ["O", 0.0399, 0.3311, 0.6802], ["O", 0.4321, 0.1903, 0.5181], ["O", 0.0773, 0.0898, 0.6647], ["O", 0.8316, 0.8939, 0.668], ["O", 0.0842, 0.185, 0.5707], ["Hf", 0.8101, 0.6505, 0.6464], ["O", 0.8922, 0.5388, 0.7933], ["O", 0.779, 0.1658, 0.4814], ["O", 0.0382, 0.5717, 0.3591], ["O", 0.364, 0.9174, 0.5926], ["Hf", 0.4672, 0.608, 0.6056], ["O", 0.0115, 0.8272, 0.6258], ["O", 0.9161, 0.4996, 0.2489], ["Ti", 0.5061, 0.2964, 0.6695], ["O", 0.5077, 0.3766, 0.7271], ["O", 0.8808, 0.7092, 0.7179], ["Hf", 0.6405, 0.2292, 0.5041], ["Hf", 0.0145, 0.5187, 0.5279], ["O", 0.7251, 0.4737, 0.3449], ["Hf", 0.9594, 0.9435, 0.7368], ["O", 0.5629, 0.0812, 0.3857], ["O", 0.3191, 0.1743, 0.8047], ["O", 0.7462, 0.2249, 0.2818], ["O", 0.2371, 0.4434, 0.8056], ["O", 0.6021, 0.9505, 0.221], ["Ti", 0.1798, 0.2845, 0.6585], ["O", 0.4656, 0.6971, 0.746], ["O", 0.0236, 0.8886, 0.3777], ["Hf", 0.8679, 0.8765, 0.4162], ["O", 0.7482, 0.8364, 0.7662], ["O", 0.1731, 0.6283, 0.5745], ["O", 0.9659, 0.6735, 0.5353], ["Hf", 0.5863, 0.0023, 0.2912], ["O", 0.5429, 0.5213, 0.8196], ["Hf", 0.782, 0.3421, 0.6171], ["O", 0.4, 0.4647, 0.5408], ["O", 0.4604, 0.4389, 0.4322], ["Hf", 0.8607, 0.4285, 0.3187], ["O", 0.1438, 0.9268, 0.7214], ["Ti", 0.2882, 0.2915, 0.4155], ["O", 0.8893, 0.3039, 0.3768], ["Hf", 0.589, 0.9478, 0.5683], ["O", 0.2433, 0.3208, 0.7228], ["O", 0.1152, 0.5513, 0.7479], ["O", 0.1928, 0.2168, 0.4776], ["O", 0.5315, 0.092, 0.7791], ["Hf", 0.6331, 0.8193, 0.6989], ["O", 0.1798, 0.7408, 0.6761], ["O", 0.9374, 0.0924, 0.4254], ["Ti", 0.6886, 0.1634, 0.7405], ["O", 0.2687, 0.8588, 0.3625], ["O", 0.72, 0.979, 0.34], ["O", 0.6497, 0.1522, 0.5838], ["O", 0.2554, 0.8164, 0.7859], ["O", 0.783, 0.7464, 0.5797], ["Hf", 0.5557, 0.7783, 0.3789], ["O", 0.2043, 0.3788, 0.3851], ["O", 0.9989, 0.1229, 0.7677], ["Hf", 0.0745, 0.4416, 0.4099], ["Hf", 0.3198, 0.9732, 0.5231], ["O", 0.6826, 0.0191, 0.7082], ["Hf", 0.2904, 0.2435, 0.5483], ["O", 0.5279, 0.8108, 0.6308], ["O", 0.8571, 0.2868, 0.7731], ["Hf", 0.2226, 0.926, 0.6425], ["O", 0.6903, 0.7084, 0.3764], ["O", 0.2037, 0.0304, 0.573], ["O", 0.606, 0.632, 0.6609], ["O", 0.6536, 0.4327, 0.6252], ["Hf", 0.6169, 0.7223, 0.8251], ["O", 0.7884, 0.4023, 0.5403], ["O", 0.6615, 0.632, 0.4835], ["Hf", 0.9541, 0.9713, 0.6023], ["Hf", 0.377, 0.3681, 0.7852], ["O", 0.6655, 0.2599, 0.6861], ["Hf", 0.0574, 0.7105, 0.7449], ["O", 0.4416, 0.0676, 0.2947], ["O", 0.8056, 0.0151, 0.5627], ["O", 0.2808, 0.5012, 0.6385], ["O", 0.2021, 0.8865, 0.4629], ["O", 0.0951, 0.6023, 0.4555], ["O", 0.5113, 0.7341, 0.5377], ["O", 0.3812, 0.0963, 0.6867], ["O", 0.7671, 0.7826, 0.8755], ["O", 0.5093, 0.9973, 0.5043], ["O", 0.331, 0.1752, 0.3798], ["Hf", 0.1133, 0.5412, 0.6443], ["O", 0.0399, 0.3604, 0.4847], ["Hf", 0.3101, 0.6597, 0.7911], ["O", 0.012, 0.8475, 0.7999], ["Ti", 0.8459, 0.7246, 0.5158], ["O", 0.354, 0.2987, 0.6266], ["Ti", 0.4823, 0.6024, 0.4863], ["Hf", 0.0848, 0.7559, 0.4076], ["O", 0.9285, 0.9132, 0.4962], ["O", 0.9168, 0.5348, 0.6546], ["O", 0.9731, 0.3829, 0.5922], ["Ti", 0.3954, 0.0573, 0.3602], ["O", 0.8756, 0.681, 0.4375], ["H", 0.7541, 0.2483, 0.2451], ["H", 0.5576, 0.862, 0.2033], ["H", 0.9644, 0.5607, 0.2204], ["H", 0.3167, 0.8157, 0.3423], ["H", 0.8741, 0.4408, 0.787], ["H", 0.7868, 0.7933, 0.9123], ["H", 0.9505, 0.8171, 0.8299], ["H", 0.8028, 0.5355, 0.7941]]}, "structure_after_r2scan": {"lattice_angstrom": [[11.0, 0.0, 0.0], [-5.5, 9.526, 0.0], [0.0, 0.0, 25.671]], "sites_fractional": [["Mo", 0.2195, 0.707, 0.0461], ["S", 0.8861, 0.3743, 0.9852], ["S", 0.8858, 0.3734, 0.1069], ["Mo", 0.3861, 0.0404, 0.0461], ["S", 0.0526, 0.7071, 0.9855], ["S", 0.0529, 0.7065, 0.1072], ["Mo", 0.2193, 0.2069, 0.0461], ["S", 0.887, 0.8743, 0.9868], ["S", 0.8863, 0.8743, 0.1072], ["Mo", 0.3858, 0.5403, 0.0462], ["S", 0.0529, 0.2074, 0.9852], ["S", 0.0529, 0.2076, 0.107], ["Mo", 0.5528, 0.874, 0.0461], ["S", 0.2196, 0.5405, 0.9851], ["S", 0.2191, 0.5403, 0.1069], ["Mo", 0.5527, 0.3737, 0.0461], ["S", 0.2193, 0.04, 0.9854], ["S", 0.2201, 0.0409, 0.1072], ["Mo", 0.719, 0.7066, 0.0466], ["S", 0.3859, 0.3737, 0.9852], ["S", 0.3859, 0.3735, 0.1069], ["Mo", 0.8864, 0.0415, 0.0462], ["S", 0.5528, 0.7068, 0.9856], ["S", 0.5523, 0.7073, 0.1072], ["Mo", 0.7193, 0.2072, 0.0459], ["S", 0.3861, 0.8737, 0.9852], ["S", 0.3861, 0.8737, 0.1069], ["Mo", 0.8858, 0.5404, 0.0463], ["S", 0.5524, 0.2071, 0.9852], ["S", 0.5529, 0.207, 0.1069], ["Mo", 0.0537, 0.8738, 0.0466], ["S", 0.7193, 0.5407, 0.9854], ["S", 0.719, 0.5397, 0.1072], ["Mo", 0.0527, 0.3739, 0.046], ["S", 0.7195, 0.0404, 0.9851], ["S", 0.72, 0.0414, 0.1066], ["O", 0.6575, 0.3434, 0.4478], ["O", 0.662, 0.891, 0.4366], ["Hf", 0.7401, 0.092, 0.406], ["O", 0.4395, 0.7993, 0.3222], ["Hf", 0.9404, 0.1396, 0.5047], ["O", 0.3995, 0.6431, 0.4339], ["O", 0.4335, 0.7166, 0.8511], ["Hf", 0.041, 0.3131, 0.7608], ["Hf", 0.3192, 0.0185, 0.7676], ["Hf", 0.6606, 0.5072, 0.4162], ["O", 0.0252, 0.3178, 0.6826], ["O", 0.4183, 0.1802, 0.521], ["O", 0.0654, 0.0786, 0.6666], ["O", 0.8181, 0.8838, 0.6699], ["O", 0.0698, 0.1737, 0.5722], ["Hf", 0.7966, 0.64, 0.6489], ["O", 0.8835, 0.5291, 0.7967], ["O", 0.7632, 0.1542, 0.4831], ["O", 0.0236, 0.5617, 0.3624], ["O", 0.3492, 0.9071, 0.5951], ["Hf", 0.4527, 0.598, 0.6081], ["O", 0.997, 0.8169, 0.6284], ["O", 0.9097, 0.489, 0.2532], ["Ti", 0.4919, 0.2866, 0.6719], ["O", 0.4933, 0.3682, 0.7293], ["O", 0.8684, 0.6998, 0.72], ["Hf", 0.627, 0.2193, 0.5071], ["Hf", 0.0028, 0.5086, 0.531], ["O", 0.7114, 0.4639, 0.3476], ["Hf", 0.9461, 0.9326, 0.7389], ["O", 0.5486, 0.071, 0.3862], ["O", 0.3061, 0.1631, 0.8073], ["O", 0.7314, 0.2146, 0.2863], ["O", 0.223, 0.432, 0.8081], ["O", 0.5924, 0.9504, 0.2206], ["Ti", 0.1661, 0.2733, 0.661], ["O", 0.4547, 0.6872, 0.7497], ["O", 0.0091, 0.8778, 0.3811], ["Hf", 0.8533, 0.865, 0.4193], ["O", 0.7355, 0.826, 0.7679], ["O", 0.1615, 0.6168, 0.5775], ["O", 0.9543, 0.6634, 0.5387], ["Hf", 0.5715, 0.9901, 0.292], ["O", 0.5285, 0.5102, 0.8218], ["Hf", 0.7682, 0.3313, 0.6197], ["O", 0.3848, 0.4545, 0.5432], ["O", 0.4476, 0.4275, 0.4342], ["Hf", 0.8467, 0.417, 0.3229], ["O", 0.1306, 0.9173, 0.7238], ["Ti", 0.2755, 0.2814, 0.4171], ["O", 0.8774, 0.2942, 0.3803], ["Hf", 0.573, 0.9361, 0.5707], ["O", 0.2289, 0.3089, 0.7256], ["O", 0.1033, 0.5405, 0.7482], ["O", 0.1816, 0.2083, 0.4792], ["O", 0.5184, 0.0813, 0.7815], ["Hf", 0.6213, 0.8101, 0.701], ["O", 0.1651, 0.7314, 0.6779], ["O", 0.9211, 0.0798, 0.428], ["Ti", 0.6754, 0.1537, 0.7428], ["O", 0.2535, 0.8464, 0.3644], ["O", 0.7059, 0.9687, 0.3414], ["O", 0.637, 0.1412, 0.5868], ["O", 0.2423, 0.8055, 0.7877], ["O", 0.7691, 0.7355, 0.5818], ["Hf", 0.542, 0.7668, 0.3804], ["O", 0.1901, 0.368, 0.3875], ["O", 0.9843, 0.112, 0.7698], ["Hf", 0.0622, 0.4327, 0.413], ["Hf", 0.3058, 0.9632, 0.5257], ["O", 0.6703, 0.0102, 0.7098], ["Hf", 0.2761, 0.2334, 0.5501], ["O", 0.5128, 0.7995, 0.6334], ["O", 0.8442, 0.2778, 0.7753], ["Hf", 0.2079, 0.9169, 0.6449], ["O", 0.6771, 0.6975, 0.3792], ["O", 0.1885, 0.0197, 0.5752], ["O", 0.5922, 0.6224, 0.6631], ["O", 0.639, 0.4219, 0.6277], ["Hf", 0.6002, 0.7104, 0.8261], ["O", 0.7752, 0.3921, 0.5433], ["O", 0.6475, 0.6216, 0.4863], ["Hf", 0.9404, 0.9607, 0.6039], ["Hf", 0.3625, 0.3562, 0.7879], ["O", 0.6515, 0.2503, 0.6888], ["Hf", 0.0442, 0.6998, 0.7469], ["O", 0.4248, 0.0525, 0.2956], ["O", 0.7901, 0.0032, 0.5649], ["O", 0.2673, 0.4906, 0.6416], ["O", 0.1901, 0.8773, 0.4649], ["O", 0.0815, 0.5929, 0.4587], ["O", 0.4977, 0.7241, 0.54], ["O", 0.3681, 0.086, 0.6892], ["O", 0.7489, 0.7664, 0.8769], ["O", 0.4952, 0.9875, 0.5069], ["O", 0.3181, 0.1656, 0.3803], ["Hf", 0.0996, 0.5301, 0.6475], ["O", 0.0245, 0.3494, 0.4872], ["Hf", 0.2961, 0.6482, 0.7937], ["O", 0.9987, 0.836, 0.8024], ["Ti", 0.8338, 0.7135, 0.5184], ["O", 0.3404, 0.2888, 0.6288], ["Ti", 0.4683, 0.5922, 0.489], ["Hf", 0.0704, 0.7452, 0.4104], ["O", 0.9155, 0.9029, 0.4994], ["O", 0.9028, 0.5242, 0.6571], ["O", 0.9595, 0.372, 0.5955], ["Ti", 0.3807, 0.046, 0.3612], ["O", 0.8611, 0.6692, 0.4408], ["H", 0.7508, 0.2355, 0.2496], ["H", 0.5884, 0.8784, 0.1985], ["H", 0.9797, 0.5653, 0.2332], ["H", 0.2991, 0.8027, 0.3438], ["H", 0.8628, 0.4303, 0.7895], ["H", 0.7939, 0.8112, 0.9089], ["H", 0.933, 0.8015, 0.8314], ["H", 0.7951, 0.5273, 0.8004]]}, "definitions": "The barrier for holes is the channel's valence edge less the insulator's, and that for electrons is the insulator's conduction edge less the channel's. By our own rule, the glass's valence edge passes over one filled level for every 20 anions, which in oxides usually puts it 0.2 to 0.7 eV under the highest, and with nitrogen can put it further. Its conduction edge passes over up to as many empty levels that are spread over fewer than ten atoms.", "run_times": ["r²SCAN and HSE06 on the channel in our DFT code, 2 runs (3 to 12 atoms): 8 to 30 s each on 16 vCPUs (AMD EPYC, Intel Xeon).", "melt, quench and vibrations of the glass with PET-MAD, 6 runs (105 atoms): 1,038 to 2,885 s each on 4 vCPUs (AMD EPYC, Intel Xeon).", "r²SCAN relaxation of the glass in our DFT code, 6 runs (105 atoms): 262 to 854 s each on 16 vCPUs (AMD EPYC, Intel Xeon).", "levels of the glass in our DFT code, once with HSE06 and twice with dielectric-dependent PBE0, 6 runs (105 atoms): 416 to 771 s each on 16 vCPUs (AMD EPYC, Intel Xeon).", "melt and quench of the film with PET-MAD, 16 runs (117 atoms): 1,261 to 2,644 s each on 4 vCPUs (AMD EPYC).", "relaxation of the sheet on the film with PET-MAD and D3, 16 runs (153 atoms): 411 to 846 s each on 4 vCPUs (AMD EPYC).", "r²SCAN+rVV10 relaxation of the stack in our DFT code, 16 runs (153 atoms): 72 to 217 s each on 16 vCPUs (AMD EPYC, Intel Xeon)."]}